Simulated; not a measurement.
{"formula": "La2NiSnO6", "space_group": "P2_1/c", "property": "Raman spectrum", "method": {"name": "harmonic modes at Γ, from force constants by displacements in r²SCAN+U, and Raman tensors by perturbation theory in PBEsol, with Placzek's formula for a powder's areas at 532 nm and 300 K, off resonance", "program": "The DFT code, with our own scripts for the modes, their symmetries and their areas", "known_error": "In our tests on 11 magnets with a gap, ten of them with a U, half of 62 measured Raman lines were met within 1.2%, and nine in ten within 3.8%."}, "notes": ["Strongest means of largest area. Widths aren't calculated, and a narrow line may stand taller.", "At third order the DFT code takes a magnet only in a GGA without a U, whose gap is usually far too narrow, and the response may then be several times too large. So the lines' areas, the permittivity and any longitudinal frequency are unsettled, and nothing that rests on them counts as a value.", "Only a few kinds of bond are examined in naming a mode's motion, so it may also stretch others.", "The magnetic order has less symmetry than the atoms, and the modes are averaged over its domains, so any splitting that it causes is left out.", "Scattering by magnons is left out.", "The values leave out spin–orbit coupling.", "The remaining notes are on the crystal's structure and ground state.", "In our tests on oxides of divalent Mn or Ni, the gap in r²SCAN with a U was mostly too narrow, by up to 1.8 eV.", "r²SCAN+U can choose the wrong magnetic order, or give one to a crystal that really has none."], "caution": "Some of these results are doubtful; see the notes after them.", "structure": {"cell": {"a": 5.632, "b": 5.738, "c": 9.773, "beta": 124.9}, "sites": [["La", "4e", 0.238, 0.0449, 0.7493], ["Ni", "2a", 0, 0, 0], ["Sn", "2d", 0.5, 0, 0.5], ["O", "4e", 0.1593, 0.2043, 0.4516], ["O", "4e", 0.2471, 0.7087, 0.4502], ["O", "4e", 0.3439, 0.0269, 0.2516]], "relaxed_in": "r²SCAN+U (U = 2.4 eV on Ni)", "starting_structure": "a calculated one from the Alexandria database"}, "values": {"lines_allowed_by_symmetry": 24, "strongest_line_cm-1": null, "strongest_line_percent_of_area": null, "strongest_line_efficiency_1e-9_per_cm_per_sr": null, "total_efficiency_1e-9_per_cm_per_sr": null, "lines": [{"frequency_cm-1": 94, "symmetry": "Ag", "area_percent_of_strongest": null, "kinetic_energy_and_motion": "La 93%"}, {"frequency_cm-1": 103, "symmetry": "Bg", "area_percent_of_strongest": null, "kinetic_energy_and_motion": "La 97%"}, {"frequency_cm-1": 129, "symmetry": "Ag", "area_percent_of_strongest": null, "kinetic_energy_and_motion": "La 72%, O 28%"}, {"frequency_cm-1": 131, "symmetry": "Ag", "area_percent_of_strongest": null, "kinetic_energy_and_motion": "La 93%"}, {"frequency_cm-1": 145, "symmetry": "Bg", "area_percent_of_strongest": null, "kinetic_energy_and_motion": "La 95%"}, {"frequency_cm-1": 157, "symmetry": "Bg", "area_percent_of_strongest": null, "kinetic_energy_and_motion": "La 79%, O 21%"}, {"frequency_cm-1": 171, "symmetry": "Bg", "area_percent_of_strongest": null, "kinetic_energy_and_motion": "O 88%"}, {"frequency_cm-1": 196, "symmetry": "Ag", "area_percent_of_strongest": null, "kinetic_energy_and_motion": "O 65%, La 35%"}, {"frequency_cm-1": 210, "symmetry": "Bg", "area_percent_of_strongest": null, "kinetic_energy_and_motion": "O 99%"}, {"frequency_cm-1": 252, "symmetry": "Ag", "area_percent_of_strongest": null, "kinetic_energy_and_motion": "O 97%"}, {"frequency_cm-1": 294, "symmetry": "Ag", "area_percent_of_strongest": null, "kinetic_energy_and_motion": "O 98%"}, {"frequency_cm-1": 305, "symmetry": "Bg", "area_percent_of_strongest": null, "kinetic_energy_and_motion": "O 92%"}, {"frequency_cm-1": 330, "symmetry": "Ag", "area_percent_of_strongest": null, "kinetic_energy_and_motion": "O 98%"}, {"frequency_cm-1": 348, "symmetry": "Bg", "area_percent_of_strongest": null, "kinetic_energy_and_motion": "O 96%"}, {"frequency_cm-1": 399, "symmetry": "Bg", "area_percent_of_strongest": null, "kinetic_energy_and_motion": "O 99%"}, {"frequency_cm-1": 405, "symmetry": "Ag", "area_percent_of_strongest": null, "kinetic_energy_and_motion": "O 100%"}, {"frequency_cm-1": 409, "symmetry": "Ag", "area_percent_of_strongest": null, "kinetic_energy_and_motion": "O 100%"}, {"frequency_cm-1": 452, "symmetry": "Bg", "area_percent_of_strongest": null, "kinetic_energy_and_motion": "O 100%; stretches Ni–O and Sn–O"}, {"frequency_cm-1": 461, "symmetry": "Ag", "area_percent_of_strongest": null, "kinetic_energy_and_motion": "O 100%; stretches Sn–O and Ni–O"}, {"frequency_cm-1": 465, "symmetry": "Ag", "area_percent_of_strongest": null, "kinetic_energy_and_motion": "O 100%; stretches Sn–O and Ni–O"}, {"frequency_cm-1": 492, "symmetry": "Bg", "area_percent_of_strongest": null, "kinetic_energy_and_motion": "O 100%"}, {"frequency_cm-1": 599, "symmetry": "Bg", "area_percent_of_strongest": null, "kinetic_energy_and_motion": "O 98%; stretches Sn–O and Ni–O"}, {"frequency_cm-1": 636, "symmetry": "Bg", "area_percent_of_strongest": null, "kinetic_energy_and_motion": "O 100%; stretches Sn–O and Ni–O"}, {"frequency_cm-1": 649, "symmetry": "Ag", "area_percent_of_strongest": null, "kinetic_energy_and_motion": "O 100%; stretches Sn–O and Ni–O"}], "optical_modes_by_where_symmetry_allows_them": {"Raman": "12Ag + 12Bg", "infrared": "17Au + 16Bu"}, "mean_electronic_permittivity_in_PBEsol": null}, "ground_state": {"method": "r²SCAN+U", "program": "dft", "energy_above_hull_meV_per_atom": 4, "magnetic_order": "antiferromagnetic"}, "notes_on_the_results": {"notes": ["By the unsettled areas, the line of largest area, at 649 cm⁻¹ and of symmetry Ag, has an efficiency of 1033 × 10⁻⁹ per cm and steradian, and 48% of the area of all the lines. Together, they have 2145 × 10⁻⁹ per cm and steradian.", "In the vibration at 649 cm⁻¹, with the largest move of an atom taken as 0.1 Å, the first-order changes of length include +0.10 Å for Sn–O (2.06 to 2.07 Å long), −0.10 to −0.09 Å for Ni–O (2.09 to 2.10 Å long) and −0.03 to +0.01 Å for La–O (2.40 to 2.86 Å long, and changing most at 2.42).", "For the three strongest lines by the unsettled areas, the sites with at least 15% of the kinetic energy are: O1 (33%), O2 (33%) and O3 (33%) in the Ag line at 649 cm⁻¹; O3 (40%), O2 (36%) and O1 (23%) in the Ag line at 330 cm⁻¹; La (35%), O1 (31%) and O2 (29%) in the Ag line at 196 cm⁻¹. An element's sites are numbered in the structure's order.", "With a least direct gap of only 1.20 eV in PBEsol, the Raman strengths are rough, and in our test a gap of 1.2 eV gave ZnO the wrong strongest line. They grow fast as a gap narrows, so any error in the gap shows in them, and a laser of 2.33 eV that is near the real gap, or above it, gives other strengths, by resonance.", "A separate calculation of its harmonic spectrum, by frozen waves, found no imaginary mode at its own wavevectors."]}, "run_times": {"this_property": ["r²SCAN+U finite-difference Γ-point phonons with their ground state (40 atoms, 16 k-points, spin-polarised): 45 min on 16 vCPUs (AMD EPYC).", "PBEsol single point, 2 runs (40 atoms, spin-polarised): 19 s (16 k-points) and 31 s (96 k-points) on 16 vCPUs (Intel Xeon).", "PBEsol DFPT Raman tensors and χ⁽²⁾ with their ground state (40 atoms, 3×3×3 k-mesh, 4×4×4 k-mesh for the field's response in a reduced basis, spin-polarised): 1.7 h on 32 vCPUs (Intel Xeon).", "PBEsol single point with band energies, 2 runs (40 atoms, 96 k-points, spin-polarised): 50 s (bands at 14 k-points) and 2.3 min (bands at 79 k-points) on 16 vCPUs (Intel Xeon).", "Together these used 68 vCPU-hours."]}}